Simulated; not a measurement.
{"formula": "ZnIn2TeS3", "space_group": "P1", "property": "relaxed structure and formation energy", "method": {"name": "r²SCAN+rVV10", "program": "dft", "known_error": "On compounds with a large volume per atom in our tests, it missed measured formation enthalpies by 0.06 eV per atom and volumes by 1.7% on average. Its competing phases and elements may have used any of our builds. Put on one zero, their energies agreed within 0.13 meV per atom in nine of ten, but about one magnetic run in fifty ended in another state."}, "notes": ["A learned potential took the relaxation's first steps, and DFT finished it. No distortion of lower symmetry was looked for, except any that an order of spins or orbitals brings, so the crystal may be unstable against one.", "The values with spin–orbit coupling rest on a further run, with no atom moved. All the others leave it out.", "The hull is built from a list of measured and predicted phases of these elements, in the same method. Most of those were relaxed by a learned potential and then loosely by DFT, which in a few left the potential's cell as it was.", "A label such as In1 counts that element's sites, in the structure's order.", "The formation energy is relative to hcp Zn, fcc In, trigonal Te and orthorhombic S₈.", "Our list of phases has no other structure of this formula, so none was compared.", "The gap in r²SCAN+rVV10 is typically 20 to 30% too narrow, by our tests."], "values": {"formation_energy_eV_per_atom": -0.705, "energy_above_hull_meV_per_atom": 46, "cohesive_energy_eV_per_atom": 3.38, "band_gap_eV": 1.52, "gap_is_direct": true, "least_direct_gap_eV": 1.52, "density_g_per_cm3": 4.7, "volume_Å3_per_atom": 26.17, "magnetic_order": "none", "formation_energy_with_spin_orbit_eV_per_atom": -0.703, "band_gap_with_spin_orbit_eV": 1.48, "least_direct_gap_with_spin_orbit_eV": 1.48, "dimensions_of_bonding": 3, "is_polar": true, "nearest_neighbours_Å": {"Zn–S": 2.34, "In–S": 2.48, "Zn–Te": 2.64}, "neighbours": {"Zn": "3 S (1 at 2.34 and 2 at 2.35 Å) and 1 Te at 2.64 Å [ZnS₃Te tetrahedron, angles 103 to 114°]", "In1 and In2": "3 S at 2.48 to 2.50 Å and 1 Te at 2.76 Å [InS₃Te tetrahedron, angles 104 to 114°]", "Te": "1 Zn at 2.64 Å and 2 In at 2.76 Å", "S1, S2 and S3": "1 Zn at 2.34 to 2.35 Å and 2 In at 2.48 to 2.50 Å"}, "shortest_distances_of_other_pairs_Å": {"Zn–In": 3.89, "In–In": 3.95}, "lowest_mixture_of_other_formulas": [{"formula": "ZnIn2S4", "space_group": "Fd-3m", "share_of_atoms": 0.667, "formation_energy_eV_per_atom": -0.838, "structure_is_from": "the Materials Project"}, {"formula": "In2Te3", "space_group": "Cc", "share_of_atoms": 0.238, "formation_energy_eV_per_atom": -0.42, "structure_is_from": "our own calculations"}, {"formula": "ZnS", "space_group": "F-43m", "share_of_atoms": 0.095, "formation_energy_eV_per_atom": -0.973, "structure_is_from": "the Materials Project"}], "energy_above_that_mixture_meV_per_atom": 46}, "structure": {"cell": {"a": 5.636, "b": 5.672, "c": 6.837, "alpha": 112.42, "beta": 112.2, "gamma": 91.64}, "sites": [["Zn", "1a", 0, 0, 0], ["In", "1a", 0.5124, 0.4818, 0.9941], ["In", "1a", 0.7378, 0.2176, 0.4791], ["Te", "1a", 0.1402, 0.6466, 0.703], ["S", "1a", 0.3581, 0.3534, 0.2422], ["S", "1a", 0.6344, 0.0946, 0.7533], ["S", "1a", 0.8934, 0.8575, 0.2417]], "relaxed_in": "r²SCAN+rVV10", "before_relaxation": {"source": "a calculated one from the Open Quantum Materials Database", "space_group": "P1", "cell": {"a": 5.726, "b": 5.739, "c": 6.897, "alpha": 112.11, "beta": 112.08, "gamma": 91.8}, "sites": [["Zn", "1a", 0, 0, 0], ["In", "1a", 0.5118, 0.4825, 0.9946], ["In", "1a", 0.7372, 0.2179, 0.4793], ["Te", "1a", 0.1386, 0.6458, 0.7026], ["S", "1a", 0.358, 0.3511, 0.2421], ["S", "1a", 0.6353, 0.0975, 0.7559], ["S", "1a", 0.8885, 0.8572, 0.2416]]}}, "notes_on_the_results": {"notes": ["Through its 1 Te and 3 S, Zn shares corners with 8 In. Through its 1 Te and 3 S, each In shares corners with 4 Zn and 4 In (In–S/Te–In 99 to 106°).", "No moments survive from a start with parallel spins.", "The band gap is direct, at Γ."]}, "run_times": {"relaxation_and_ground_state": ["The learned potential PET-MAD, first guess at the structure, which DFT may not use (7 atoms): 12 s on 4 vCPUs (AMD EPYC).", "r²SCAN+rVV10 single point, 2 runs (7 atoms): 9 s (36 k-points) and 24 s (4×4×4 k-mesh, spin-polarised) on 4 vCPUs (AMD EPYC).", "r²SCAN+rVV10 single point (7 atoms, 294 k-points): 13 s on 16 vCPUs (AMD EPYC).", "r²SCAN+rVV10 relaxation (7 atoms, 4×4×4 k-mesh, 5 steps): 11 s on 16 vCPUs (AMD EPYC).", "r²SCAN+rVV10 single point with band energies (7 atoms, 4×4×4 k-mesh, bands at 202 k-points): 14 s on 16 vCPUs (AMD EPYC).", "r²SCAN+rVV10 single point with band energies (7 atoms, 4×4×4 k-mesh, bands at 7 k-points): 15 s on 4 vCPUs (AMD EPYC).", "r²SCAN+rVV10+SOC single point with band energies (7 atoms, 36 k-points, bands at 13 k-points): 11 s on 16 vCPUs (AMD EPYC).", "Together these used 17 vCPU-minutes."]}}